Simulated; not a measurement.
{"material": "amorphous Al₀.₆Mg₀.₄O₀.₉₅N₀.₂₄ on 4H-SiC", "family": "amorphous insulators on GaN and silicon carbide", "design": {"channel": "4H-SiC", "host": "Al", "guest": "Mg", "share": 0.4, "nitrogen": 0.2}, "what": "one periodic stack of amorphous Al₀.₆Mg₀.₄O₀.₉₅N₀.₂₄ and 4H-SiC(0001), with two interfaces", "formula": "Al33Mg22C120H24N15O61Si120", "method": "Quenched from the melt with the learned potential PET-MAD, and partly relaxed in r²SCAN with the channel's inner planes held. The barriers use this stack's line-up, HSE06 edges for the channel, and dielectric-dependent PBE0 edges for the vibrating glass. The channel is two mirrored halves, whose backs are capped with hydrogen and face each other across a gap.", "check_against_measurements": {"summary": "Barriers for holes were compared with 18 photoemission values from three groups, mostly of simple oxides on GaN. A change of insulator within one group's values was 0.63 eV off, against 1.03 eV for predicting no change, but among the metal oxides alone it was hardly better than predicting no change. Barriers for electrons failed the same check (1.6 eV off, no better than no change), and oxynitrides, the interface's own dipole and the other properties are unchecked.", "properties": {"barrier for holes": {"bar": "missed, with an error in a change of 0.63 eV, where 0.5 was allowed and predicting no change gives 1.03", "least_change_taken_as_resolved": "0.65 eV"}}, "failed": {"barrier for electrons": "an error in a change of 1.63 eV, against a bar of 0.50 and 1.60 for predicting no change"}}, "known_limit": "Against 12 measured cases on GaN and SiC, ten of this method's conduction edges were within about 0.8 eV, as often high as low. MgO's was about 3 eV too low, and that of an oxide of Al and Ti 1.5 eV too high. So a change in the barrier for electrons between insulators was no better than predicting none.", "caveats": ["By our own rule, a cell is partly crystallised if its cations' strongest Bragg peak is over half a perfect crystal's. Glassy ones have 0.15 to 0.4 of it, and some lie between.", "The hybrid's gaps of these glasses can miss those of real films by about 2 eV either way. Silica's is 9.9 eV against a measured 8.9 (Afanas'ev and Stesmans, 2000), and MgO's barriers on GaN are 2.3 eV for holes and 0.1 for electrons, against a measured 1.2 and 2.8 (Supardan and colleagues, 2019)."], "against_photoemission": "This very pair wasn't compared. In the check's Al₂O₃ on 4H-SiC, the insulator's conduction edge over the channel's valence edge is 0.82 eV below one group's measured value, and the barrier for holes is 0.71 eV above one group's measured value. Nitrogen moves the valence edge, and this design may miss by another amount.", "quench_ps": 13.8, "partly_crystallised": false, "strongest_bragg_peak_of_the_cations": 0.271, "barriers_ev": {"electrons": 0.828, "holes": 1.322}, "r2scan_gap_at_one_k_point_ev": 2.018, "largest_force_left_ev_angstrom": 0.116, "structure_from_learned_potential": {"lattice_angstrom": [[9.228, 5.328, 0.0], [-9.228, 5.328, 0.0], [0.0, 0.0, 45.426]], "sites_fractional": [["Si", 0.9998, 0.5038, 0.6036], ["Si", 0.1645, 0.8356, 0.6017], ["Si", 0.0022, 0.0063, 0.6028], ["Si", 0.1692, 0.3407, 0.6029], ["Si", 0.3322, 0.6713, 0.6037], ["Si", 0.3329, 0.1692, 0.6018], ["Si", 0.501, 0.5013, 0.6052], ["Si", 0.6689, 0.8371, 0.6047], ["Si", 0.5008, 0.0008, 0.6026], ["Si", 0.6622, 0.3313, 0.6036], ["Si", 0.8329, 0.6672, 0.6053], ["Si", 0.8395, 0.1722, 0.6018], ["C", 0.1658, 0.6695, 0.589], ["C", 0.3342, 0.0021, 0.5892], ["C", 0.1677, 0.1721, 0.5892], ["C", 0.336, 0.5055, 0.5905], ["C", 0.5008, 0.8349, 0.5901], ["C", 0.499, 0.3352, 0.5891], ["C", 0.6674, 0.6686, 0.5911], ["C", 0.835, 0.0025, 0.5891], ["C", 0.6679, 0.1674, 0.5898], ["C", 0.8312, 0.5001, 0.5907], ["C", 0.9978, 0.8358, 0.59], ["C", 0.0034, 0.3396, 0.589], ["Si", 0.1664, 0.6669, 0.5476], ["Si", 0.3337, 0.0003, 0.5475], ["Si", 0.1667, 0.1678, 0.5475], ["Si", 0.3341, 0.5011, 0.5483], ["Si", 0.5001, 0.8333, 0.5481], ["Si", 0.4999, 0.334, 0.5478], ["Si", 0.6667, 0.6668, 0.5487], ["Si", 0.8335, 0.9999, 0.5477], ["Si", 0.6667, 0.1667, 0.5478], ["Si", 0.8327, 0.5001, 0.5484], ["Si", 0.9988, 0.8333, 0.548], ["Si", 0.0008, 0.3347, 0.5475], ["C", 0.1667, 0.5, 0.5341], ["C", 0.3333, 0.8333, 0.5341], ["C", 0.1667, 1.0, 0.5341], ["C", 0.3333, 0.3333, 0.5341], ["C", 0.5, 0.6667, 0.5341], ["C", 0.5, 0.1667, 0.5341], ["C", 0.6667, 0.5, 0.5341], ["C", 0.8333, 0.8333, 0.5341], ["C", 0.6667, 1.0, 0.5341], ["C", 0.8333, 0.3333, 0.5341], ["C", 0.0, 0.6667, 0.5341], ["C", 0.0, 0.1667, 0.5341], ["Si", 0.1667, 0.5, 0.4924], ["Si", 0.3333, 0.8333, 0.4924], ["Si", 0.1667, 1.0, 0.4924], ["Si", 0.3333, 0.3333, 0.4924], ["Si", 0.5, 0.6667, 0.4924], ["Si", 0.5, 0.1667, 0.4924], ["Si", 0.6667, 0.5, 0.4924], ["Si", 0.8333, 0.8333, 0.4924], ["Si", 0.6667, 1.0, 0.4924], ["Si", 0.8333, 0.3333, 0.4924], ["Si", 0.0, 0.6667, 0.4924], ["Si", 0.0, 0.1667, 0.4924], ["C", 0.1667, 0.6667, 0.4785], ["C", 0.3333, 0.0, 0.4785], ["C", 0.1667, 0.1667, 0.4785], ["C", 0.3333, 0.5, 0.4785], ["C", 0.5, 0.8333, 0.4785], ["C", 0.5, 0.3333, 0.4785], ["C", 0.6667, 0.6667, 0.4785], ["C", 0.8333, 0.0, 0.4785], ["C", 0.6667, 0.1667, 0.4785], ["C", 0.8333, 0.5, 0.4785], ["C", 0.0, 0.8333, 0.4785], ["C", 0.0, 0.3333, 0.4785], ["Si", 0.1667, 0.6667, 0.437], ["Si", 0.3333, 0.0, 0.437], ["Si", 0.1667, 0.1667, 0.437], ["Si", 0.3333, 0.5, 0.437], ["Si", 0.5, 0.8333, 0.437], ["Si", 0.5, 0.3333, 0.437], ["Si", 0.6667, 0.6667, 0.437], ["Si", 0.8333, 0.0, 0.437], ["Si", 0.6667, 0.1667, 0.437], ["Si", 0.8333, 0.5, 0.437], ["Si", 0.0, 0.8333, 0.437], ["Si", 0.0, 0.3333, 0.437], ["C", 1.0, 0.5, 0.4233], ["C", 0.1667, 0.8333, 0.4233], ["C", 0.0, 0.0, 0.4233], ["C", 0.1667, 0.3333, 0.4233], ["C", 0.3333, 0.6667, 0.4233], ["C", 0.3333, 0.1667, 0.4233], ["C", 0.5, 0.5, 0.4233], ["C", 0.6667, 0.8333, 0.4233], ["C", 0.5, 1.0, 0.4233], ["C", 0.6667, 0.3333, 0.4233], ["C", 0.8333, 0.6667, 0.4233], ["C", 0.8333, 0.1667, 0.4233], ["Si", 1.0, 0.5, 0.3816], ["Si", 0.1667, 0.8333, 0.3816], ["Si", 0.0, 0.0, 0.3816], ["Si", 0.1667, 0.3333, 0.3816], ["Si", 0.3333, 0.6667, 0.3816], ["Si", 0.3333, 0.1667, 0.3816], ["Si", 0.5, 0.5, 0.3816], ["Si", 0.6667, 0.8333, 0.3816], ["Si", 0.5, 1.0, 0.3816], ["Si", 0.6667, 0.3333, 0.3816], ["Si", 0.8333, 0.6667, 0.3816], ["Si", 0.8333, 0.1667, 0.3816], ["C", 0.1667, 0.6667, 0.3677], ["C", 0.3333, 0.0, 0.3677], ["C", 0.1667, 0.1667, 0.3677], ["C", 0.3333, 0.5, 0.3677], ["C", 0.5, 0.8333, 0.3677], ["C", 0.5, 0.3333, 0.3677], ["C", 0.6667, 0.6667, 0.3677], ["C", 0.8333, 0.0, 0.3677], ["C", 0.6667, 0.1667, 0.3677], ["C", 0.8333, 0.5, 0.3677], ["C", 0.0, 0.8333, 0.3677], ["C", 0.0, 0.3333, 0.3677], ["H", 0.1667, 0.6667, 0.3441], ["H", 0.3333, 0.0, 0.3441], ["H", 0.1667, 0.1667, 0.3441], ["H", 0.3333, 0.5, 0.3441], ["H", 0.5, 0.8333, 0.3441], ["H", 0.5, 0.3333, 0.3441], ["H", 0.6667, 0.6667, 0.3441], ["H", 0.8333, 0.0, 0.3441], ["H", 0.6667, 0.1667, 0.3441], ["H", 0.8333, 0.5, 0.3441], ["H", 0.0, 0.8333, 0.3441], ["H", 0.0, 0.3333, 0.3441], ["Si", 0.0018, 0.5029, 0.0012], ["Si", 0.1666, 0.8393, 0.0015], ["Si", 0.9997, 0.0047, 0.0012], ["Si", 0.1669, 0.3371, 0.9983], ["Si", 0.3368, 0.672, 0.9976], ["Si", 0.3321, 0.1696, 0.0011], ["Si", 0.4972, 0.5013, 0.0007], ["Si", 0.6686, 0.8389, 0.9991], ["Si", 0.5064, 0.0108, 0.9985], ["Si", 0.6737, 0.3413, 0.9997], ["Si", 0.8317, 0.6702, 0.0026], ["Si", 0.8355, 0.1722, 0.0006], ["C", 0.1698, 0.6718, 0.0128], ["C", 0.3365, 0.0047, 0.0137], ["C", 0.1671, 0.1701, 0.0144], ["C", 0.3333, 0.5049, 0.0133], ["C", 0.502, 0.8398, 0.0122], ["C", 0.5019, 0.3356, 0.013], ["C", 0.6638, 0.6697, 0.0139], ["C", 0.8334, 0.0036, 0.0139], ["C", 0.6691, 0.1731, 0.0137], ["C", 0.8359, 0.5051, 0.0151], ["C", 0.9997, 0.8373, 0.0146], ["C", 0.0021, 0.3369, 0.0141], ["Si", 0.1677, 0.6675, 0.0552], ["Si", 0.3343, 0.0009, 0.0556], ["Si", 0.1667, 0.1675, 0.0557], ["Si", 0.3331, 0.5012, 0.055], ["Si", 0.5002, 0.8343, 0.0547], ["Si", 0.5002, 0.3335, 0.0554], ["Si", 0.6655, 0.6672, 0.0557], ["Si", 0.8332, 0.0006, 0.0556], ["Si", 0.6668, 0.1676, 0.0554], ["Si", 0.8336, 0.5002, 0.0561], ["Si", 0.0002, 0.8341, 0.0561], ["Si", 0.0007, 0.3338, 0.0555], ["C", 0.1667, 0.5, 0.0692], ["C", 0.3333, 0.8333, 0.0692], ["C", 0.1667, 1.0, 0.0692], ["C", 0.3333, 0.3333, 0.0692], ["C", 0.5, 0.6667, 0.0692], ["C", 0.5, 0.1667, 0.0692], ["C", 0.6667, 0.5, 0.0692], ["C", 0.8333, 0.8333, 0.0692], ["C", 0.6667, 1.0, 0.0692], ["C", 0.8333, 0.3333, 0.0692], ["C", 0.0, 0.6667, 0.0692], ["C", 0.0, 0.1667, 0.0692], ["Si", 0.1667, 0.5, 0.1109], ["Si", 0.3333, 0.8333, 0.1109], ["Si", 0.1667, 1.0, 0.1109], ["Si", 0.3333, 0.3333, 0.1109], ["Si", 0.5, 0.6667, 0.1109], ["Si", 0.5, 0.1667, 0.1109], ["Si", 0.6667, 0.5, 0.1109], ["Si", 0.8333, 0.8333, 0.1109], ["Si", 0.6667, 1.0, 0.1109], ["Si", 0.8333, 0.3333, 0.1109], ["Si", 0.0, 0.6667, 0.1109], ["Si", 0.0, 0.1667, 0.1109], ["C", 0.1667, 0.6667, 0.1247], ["C", 0.3333, 0.0, 0.1247], ["C", 0.1667, 0.1667, 0.1247], ["C", 0.3333, 0.5, 0.1247], ["C", 0.5, 0.8333, 0.1247], ["C", 0.5, 0.3333, 0.1247], ["C", 0.6667, 0.6667, 0.1247], ["C", 0.8333, 0.0, 0.1247], ["C", 0.6667, 0.1667, 0.1247], ["C", 0.8333, 0.5, 0.1247], ["C", 0.0, 0.8333, 0.1247], ["C", 0.0, 0.3333, 0.1247], ["Si", 0.1667, 0.6667, 0.1663], ["Si", 0.3333, 0.0, 0.1663], ["Si", 0.1667, 0.1667, 0.1663], ["Si", 0.3333, 0.5, 0.1663], ["Si", 0.5, 0.8333, 0.1663], ["Si", 0.5, 0.3333, 0.1663], ["Si", 0.6667, 0.6667, 0.1663], ["Si", 0.8333, 0.0, 0.1663], ["Si", 0.6667, 0.1667, 0.1663], ["Si", 0.8333, 0.5, 0.1663], ["Si", 0.0, 0.8333, 0.1663], ["Si", 0.0, 0.3333, 0.1663], ["C", 1.0, 0.5, 0.18], ["C", 0.1667, 0.8333, 0.18], ["C", 0.0, 0.0, 0.18], ["C", 0.1667, 0.3333, 0.18], ["C", 0.3333, 0.6667, 0.18], ["C", 0.3333, 0.1667, 0.18], ["C", 0.5, 0.5, 0.18], ["C", 0.6667, 0.8333, 0.18], ["C", 0.5, 1.0, 0.18], ["C", 0.6667, 0.3333, 0.18], ["C", 0.8333, 0.6667, 0.18], ["C", 0.8333, 0.1667, 0.18], ["Si", 1.0, 0.5, 0.2217], ["Si", 0.1667, 0.8333, 0.2217], ["Si", 0.0, 0.0, 0.2217], ["Si", 0.1667, 0.3333, 0.2217], ["Si", 0.3333, 0.6667, 0.2217], ["Si", 0.3333, 0.1667, 0.2217], ["Si", 0.5, 0.5, 0.2217], ["Si", 0.6667, 0.8333, 0.2217], ["Si", 0.5, 1.0, 0.2217], ["Si", 0.6667, 0.3333, 0.2217], ["Si", 0.8333, 0.6667, 0.2217], ["Si", 0.8333, 0.1667, 0.2217], ["C", 0.1667, 0.6667, 0.2356], ["C", 0.3333, 0.0, 0.2356], ["C", 0.1667, 0.1667, 0.2356], ["C", 0.3333, 0.5, 0.2356], ["C", 0.5, 0.8333, 0.2356], ["C", 0.5, 0.3333, 0.2356], ["C", 0.6667, 0.6667, 0.2356], ["C", 0.8333, 0.0, 0.2356], ["C", 0.6667, 0.1667, 0.2356], ["C", 0.8333, 0.5, 0.2356], ["C", 0.0, 0.8333, 0.2356], ["C", 0.0, 0.3333, 0.2356], ["H", 0.1667, 0.6667, 0.2592], ["H", 0.3333, 0.0, 0.2592], ["H", 0.1667, 0.1667, 0.2592], ["H", 0.3333, 0.5, 0.2592], ["H", 0.5, 0.8333, 0.2592], ["H", 0.5, 0.3333, 0.2592], ["H", 0.6667, 0.6667, 0.2592], ["H", 0.8333, 0.0, 0.2592], ["H", 0.6667, 0.1667, 0.2592], ["H", 0.8333, 0.5, 0.2592], ["H", 0.0, 0.8333, 0.2592], ["H", 0.0, 0.3333, 0.2592], ["Mg", 0.8335, 0.0136, 0.9404], ["Mg", 0.3131, 0.7366, 0.7945], ["N", 0.6692, 0.3272, 0.8994], ["O", 0.9796, 0.081, 0.7348], ["O", 0.6229, 0.5863, 0.9058], ["O", 0.4979, 0.9988, 0.6401], ["Al", 0.8478, 0.3261, 0.7003], ["O", 0.3872, 0.6099, 0.7168], ["N", 0.9263, 0.3094, 0.8068], ["O", 0.6816, 0.8395, 0.9629], ["Al", 0.1415, 0.4222, 0.8761], ["N", 0.8133, 0.0215, 0.8452], ["N", 0.1869, 0.6784, 0.6867], ["O", 0.8358, 0.6652, 0.6417], ["O", 0.2613, 0.7834, 0.9073], ["O", 0.9899, 0.4988, 0.9651], ["O", 0.3162, 0.6783, 0.6401], ["Mg", 0.3368, 0.8592, 0.9466], ["Mg", 0.6772, 0.1972, 0.9356], ["Al", 0.2157, 0.2288, 0.7735], ["N", 0.3456, 0.5628, 0.8784], ["N", 0.9098, 0.6176, 0.9138], ["O", 0.1671, 0.3466, 0.64], ["Mg", 0.3444, 0.3273, 0.6637], ["Al", 0.4568, 0.4825, 0.8867], ["O", 0.0241, 0.8712, 0.6851], ["N", 0.9566, 0.7697, 0.7538], ["Al", 0.2519, 0.6577, 0.7215], ["O", 0.1094, 0.4885, 0.9119], ["Al", 0.1556, 0.0068, 0.9487], ["O", 0.163, 0.1787, 0.6851], ["Al", 0.3297, 0.338, 0.9473], ["O", 0.7723, 0.9052, 0.788], ["O", 0.6688, 0.2082, 0.85], ["Al", 0.5789, 0.69, 0.7145], ["Mg", 0.9648, 0.2511, 0.7675], ["O", 0.4915, 0.296, 0.6873], ["O", 0.6245, 0.3674, 0.744], ["O", 0.9256, 0.8374, 0.8232], ["Mg", 0.6665, 0.4896, 0.6674], ["Al", 0.0013, 0.1824, 0.6612], ["Mg", 0.3885, 0.5243, 0.7591], ["Mg", 0.0037, 0.3349, 0.9403], ["O", 0.8568, 0.1774, 0.6376], ["Mg", 0.8287, 0.8348, 0.6664], ["O", 0.4546, 0.7188, 0.7752], ["Al", 0.55, 0.2242, 0.7178], ["O", 0.0629, 0.1498, 0.7969], ["Al", 0.5402, 0.3394, 0.7796], ["Al", 0.7635, 0.8506, 0.826], ["Al", 0.4108, 0.6665, 0.8425], ["N", 0.59, 0.6821, 0.8335], ["O", 0.6794, 0.8547, 0.6403], ["Al", 0.0557, 0.6099, 0.8932], ["O", 0.3148, 0.1681, 0.9634], ["O", 0.2495, 0.8805, 0.7886], ["Mg", 0.2302, 0.1725, 0.8799], ["N", 0.9914, 0.4655, 0.863], ["Al", 0.7384, 0.5197, 0.8932], ["O", 0.6111, 0.6283, 0.749], ["Al", 0.0445, 0.4878, 0.823], ["Al", 0.6319, 0.7905, 0.7661], ["Al", 0.3001, 0.8314, 0.6611], ["Al", 0.246, 0.9145, 0.8857], ["Mg", 0.308, 0.6246, 0.9191], ["O", 0.6916, 0.662, 0.6919], ["O", 0.2117, 0.0771, 0.7579], ["Al", 0.6299, 0.5354, 0.8333], ["O", 0.1751, 0.6496, 0.7555], ["Mg", 0.9559, 0.8198, 0.8991], ["O", 0.6752, 0.4535, 0.8051], ["Al", 0.9569, 0.7045, 0.837], ["Al", 0.078, 0.7282, 0.7725], ["Mg", 0.0622, 0.9408, 0.7261], ["Mg", 0.6224, 0.0062, 0.845], ["Al", 0.1682, 0.0078, 0.6633], ["O", 0.4307, 0.8485, 0.8354], ["N", 0.0311, 0.3418, 0.6886], ["O", 0.8306, 0.2151, 0.733], ["O", 0.8335, 0.1725, 0.9647], ["Mg", 0.9694, 0.9317, 0.7826], ["O", 0.3429, 0.6893, 0.9613], ["O", 0.6382, 0.3129, 0.6392], ["O", 0.51, 0.0265, 0.962], ["N", 0.3566, 0.0782, 0.8658], ["Mg", 0.9878, 0.6668, 0.6732], ["O", 0.2384, 0.5682, 0.822], ["Al", 0.9747, 0.1834, 0.8275], ["O", 0.0812, 0.7764, 0.8681], ["O", 0.7918, 0.5931, 0.8565], ["Mg", 0.718, 0.2841, 0.8088], ["O", 0.8801, 0.9444, 0.9047], ["O", 0.8368, 0.4886, 0.6969], ["O", 0.1727, 0.8635, 0.965], ["O", 0.4982, 0.4867, 0.641], ["O", 0.3304, 0.0015, 0.6773], ["O", 0.7001, 0.3606, 0.9635], ["O", 0.3465, 0.3282, 0.9096], ["O", 0.0022, 0.0008, 0.9645], ["Mg", 0.657, 0.6618, 0.9452], ["Mg", 0.369, 0.0038, 0.8243], ["Al", 0.809, 0.0444, 0.7209], ["O", 0.8205, 0.6588, 0.9665], ["Al", 0.3595, 0.0436, 0.7666], ["N", 0.1719, 0.336, 0.9613], ["O", 0.6559, 0.1808, 0.6884], ["O", 0.8439, 0.0336, 0.6833], ["O", 0.3253, 0.1605, 0.6385], ["O", 0.1641, 0.843, 0.6381], ["Al", 0.5347, 0.2409, 0.8692], ["Al", 0.4969, 0.1622, 0.662], ["Al", 0.1008, 0.2501, 0.7147], ["O", 0.0091, 0.5127, 0.6396], ["Mg", 0.7722, 0.5867, 0.7337], ["O", 0.4897, 0.4895, 0.9639], ["O", 0.1782, 0.3414, 0.7485], ["O", 0.6591, 0.8746, 0.7291], ["N", 0.8361, 0.1846, 0.9067], ["N", 0.0834, 0.2325, 0.8648], ["Al", 0.1407, 0.5101, 0.6634], ["O", 0.0181, 0.0251, 0.6396], ["O", 0.1594, 0.9844, 0.911], ["Mg", 0.686, 0.0307, 0.6596], ["O", 0.5074, 0.394, 0.8587], ["Al", 0.8569, 0.5306, 0.9493], ["N", 0.4935, 0.1598, 0.7945], ["Al", 0.8113, 0.3018, 0.8794], ["Al", 0.8998, 0.0878, 0.8818], ["O", 0.0208, 0.6346, 0.8088], ["O", 0.3903, 0.3669, 0.7816], ["O", 0.4399, 0.0575, 0.7334]]}, "structure_after_r2scan": {"lattice_angstrom": [[9.228, 5.328, 0.0], [-9.228, 5.328, 0.0], [0.0, 0.0, 45.426]], "sites_fractional": [["Si", 0.998, 0.4986, 0.6033], ["Si", 0.1625, 0.83, 0.6017], ["Si", 0.9998, 0.0007, 0.6026], ["Si", 0.167, 0.3371, 0.6032], ["Si", 0.3328, 0.6709, 0.6036], ["Si", 0.3308, 0.1635, 0.6019], ["Si", 0.4979, 0.4956, 0.6054], ["Si", 0.6665, 0.8314, 0.6041], ["Si", 0.5011, 0.9986, 0.6019], ["Si", 0.6606, 0.3266, 0.6035], ["Si", 0.8304, 0.6614, 0.6051], ["Si", 0.837, 0.1668, 0.6019], ["C", 0.1641, 0.6651, 0.5889], ["C", 0.3322, 0.9975, 0.589], ["C", 0.1662, 0.1685, 0.5895], ["C", 0.3342, 0.5025, 0.5908], ["C", 0.5008, 0.8327, 0.5894], ["C", 0.497, 0.3305, 0.5891], ["C", 0.6649, 0.6632, 0.5909], ["C", 0.8333, 0.9981, 0.589], ["C", 0.6681, 0.1653, 0.5892], ["C", 0.8299, 0.4959, 0.5905], ["C", 0.9963, 0.8314, 0.5899], ["C", 0.0012, 0.3346, 0.589], ["Si", 0.1661, 0.6661, 0.5477], ["Si", 0.3334, 0.9995, 0.5476], ["Si", 0.1666, 0.1675, 0.5478], ["Si", 0.3338, 0.5006, 0.5485], ["Si", 0.5003, 0.833, 0.5479], ["Si", 0.4995, 0.3332, 0.5479], ["Si", 0.6662, 0.6657, 0.5488], ["Si", 0.8332, 0.9992, 0.5478], ["Si", 0.6671, 0.1665, 0.5478], ["Si", 0.8324, 0.4992, 0.5484], ["Si", 0.9984, 0.8325, 0.548], ["Si", 0.0004, 0.3338, 0.5477], ["C", 0.1667, 0.5, 0.5341], ["C", 0.3333, 0.8333, 0.5341], ["C", 0.1667, 1.0, 0.5341], ["C", 0.3333, 0.3333, 0.5341], ["C", 0.5, 0.6667, 0.5341], ["C", 0.5, 0.1667, 0.5341], ["C", 0.6667, 0.5, 0.5341], ["C", 0.8333, 0.8333, 0.5341], ["C", 0.6667, 1.0, 0.5341], ["C", 0.8333, 0.3333, 0.5341], ["C", 0.0, 0.6667, 0.5341], ["C", 0.0, 0.1667, 0.5341], ["Si", 0.1667, 0.5, 0.4924], ["Si", 0.3333, 0.8333, 0.4924], ["Si", 0.1667, 1.0, 0.4924], ["Si", 0.3333, 0.3333, 0.4924], ["Si", 0.5, 0.6667, 0.4924], ["Si", 0.5, 0.1667, 0.4924], ["Si", 0.6667, 0.5, 0.4924], ["Si", 0.8333, 0.8333, 0.4924], ["Si", 0.6667, 1.0, 0.4924], ["Si", 0.8333, 0.3333, 0.4924], ["Si", 0.0, 0.6667, 0.4924], ["Si", 0.0, 0.1667, 0.4924], ["C", 0.1667, 0.6667, 0.4785], ["C", 0.3333, 0.0, 0.4785], ["C", 0.1667, 0.1667, 0.4785], ["C", 0.3333, 0.5, 0.4785], ["C", 0.5, 0.8333, 0.4785], ["C", 0.5, 0.3333, 0.4785], ["C", 0.6667, 0.6667, 0.4785], ["C", 0.8333, 0.0, 0.4785], ["C", 0.6667, 0.1667, 0.4785], ["C", 0.8333, 0.5, 0.4785], ["C", 0.0, 0.8333, 0.4785], ["C", 0.0, 0.3333, 0.4785], ["Si", 0.1667, 0.6667, 0.437], ["Si", 0.3333, 0.0, 0.437], ["Si", 0.1667, 0.1667, 0.437], ["Si", 0.3333, 0.5, 0.437], ["Si", 0.5, 0.8333, 0.437], ["Si", 0.5, 0.3333, 0.437], ["Si", 0.6667, 0.6667, 0.437], ["Si", 0.8333, 0.0, 0.437], ["Si", 0.6667, 0.1667, 0.437], ["Si", 0.8333, 0.5, 0.437], ["Si", 0.0, 0.8333, 0.437], ["Si", 0.0, 0.3333, 0.437], ["C", 1.0, 0.5, 0.4233], ["C", 0.1667, 0.8333, 0.4233], ["C", 0.0, 0.0, 0.4233], ["C", 0.1667, 0.3333, 0.4233], ["C", 0.3333, 0.6667, 0.4233], ["C", 0.3333, 0.1667, 0.4233], ["C", 0.5, 0.5, 0.4233], ["C", 0.6667, 0.8333, 0.4233], ["C", 0.5, 1.0, 0.4233], ["C", 0.6667, 0.3333, 0.4233], ["C", 0.8333, 0.6667, 0.4233], ["C", 0.8333, 0.1667, 0.4233], ["Si", 1.0, 0.5, 0.3816], ["Si", 0.1667, 0.8333, 0.3816], ["Si", 0.0, 0.0, 0.3816], ["Si", 0.1667, 0.3333, 0.3816], ["Si", 0.3333, 0.6667, 0.3816], ["Si", 0.3333, 0.1667, 0.3816], ["Si", 0.5, 0.5, 0.3816], ["Si", 0.6667, 0.8333, 0.3816], ["Si", 0.5, 1.0, 0.3816], ["Si", 0.6667, 0.3333, 0.3816], ["Si", 0.8333, 0.6667, 0.3816], ["Si", 0.8333, 0.1667, 0.3816], ["C", 0.1667, 0.6667, 0.3677], ["C", 0.3333, 0.0, 0.3677], ["C", 0.1667, 0.1667, 0.3677], ["C", 0.3333, 0.5, 0.3677], ["C", 0.5, 0.8333, 0.3677], ["C", 0.5, 0.3333, 0.3677], ["C", 0.6667, 0.6667, 0.3677], ["C", 0.8333, 0.0, 0.3677], ["C", 0.6667, 0.1667, 0.3677], ["C", 0.8333, 0.5, 0.3677], ["C", 0.0, 0.8333, 0.3677], ["C", 0.0, 0.3333, 0.3677], ["H", 0.1667, 0.6667, 0.3441], ["H", 0.3333, 0.0, 0.3441], ["H", 0.1667, 0.1667, 0.3441], ["H", 0.3333, 0.5, 0.3441], ["H", 0.5, 0.8333, 0.3441], ["H", 0.5, 0.3333, 0.3441], ["H", 0.6667, 0.6667, 0.3441], ["H", 0.8333, 0.0, 0.3441], ["H", 0.6667, 0.1667, 0.3441], ["H", 0.8333, 0.5, 0.3441], ["H", 0.0, 0.8333, 0.3441], ["H", 0.0, 0.3333, 0.3441], ["Si", 0.0011, 0.4989, 0.0013], ["Si", 0.1662, 0.8342, 0.0015], ["Si", 0.9997, 0.0008, 0.0008], ["Si", 0.1671, 0.3334, 0.998], ["Si", 0.3354, 0.6666, 0.9978], ["Si", 0.3304, 0.164, 0.001], ["Si", 0.4962, 0.4969, 0.0002], ["Si", 0.6668, 0.8336, 0.9988], ["Si", 0.5057, 0.0064, 0.9992], ["Si", 0.6712, 0.3357, 0.9999], ["Si", 0.8309, 0.6667, 0.002], ["Si", 0.8343, 0.1679, 0.0006], ["C", 0.1687, 0.6675, 0.0131], ["C", 0.3353, 0.0006, 0.0139], ["C", 0.1663, 0.1664, 0.0143], ["C", 0.3332, 0.501, 0.0133], ["C", 0.501, 0.8355, 0.0124], ["C", 0.5002, 0.3314, 0.0129], ["C", 0.6632, 0.6655, 0.0136], ["C", 0.8329, 0.9996, 0.0136], ["C", 0.6687, 0.1695, 0.014], ["C", 0.8347, 0.5016, 0.0148], ["C", 0.999, 0.8334, 0.0142], ["C", 0.0015, 0.3333, 0.014], ["Si", 0.1674, 0.6667, 0.0552], ["Si", 0.334, 0.0003, 0.0555], ["Si", 0.1664, 0.1668, 0.0555], ["Si", 0.3331, 0.5005, 0.0549], ["Si", 0.5001, 0.8335, 0.0546], ["Si", 0.4999, 0.3327, 0.0552], ["Si", 0.6652, 0.6664, 0.0554], ["Si", 0.8331, 0.9998, 0.0553], ["Si", 0.6669, 0.1671, 0.0554], ["Si", 0.8334, 0.4998, 0.0559], ["Si", 0.9999, 0.8333, 0.0558], ["Si", 0.0007, 0.3332, 0.0553], ["C", 0.1667, 0.5, 0.0692], ["C", 0.3333, 0.8333, 0.0692], ["C", 0.1667, 1.0, 0.0692], ["C", 0.3333, 0.3333, 0.0692], ["C", 0.5, 0.6667, 0.0692], ["C", 0.5, 0.1667, 0.0692], ["C", 0.6667, 0.5, 0.0692], ["C", 0.8333, 0.8333, 0.0692], ["C", 0.6667, 1.0, 0.0692], ["C", 0.8333, 0.3333, 0.0692], ["C", 0.0, 0.6667, 0.0692], ["C", 0.0, 0.1667, 0.0692], ["Si", 0.1667, 0.5, 0.1109], ["Si", 0.3333, 0.8333, 0.1109], ["Si", 0.1667, 1.0, 0.1109], ["Si", 0.3333, 0.3333, 0.1109], ["Si", 0.5, 0.6667, 0.1109], ["Si", 0.5, 0.1667, 0.1109], ["Si", 0.6667, 0.5, 0.1109], ["Si", 0.8333, 0.8333, 0.1109], ["Si", 0.6667, 1.0, 0.1109], ["Si", 0.8333, 0.3333, 0.1109], ["Si", 0.0, 0.6667, 0.1109], ["Si", 0.0, 0.1667, 0.1109], ["C", 0.1667, 0.6667, 0.1247], ["C", 0.3333, 0.0, 0.1247], ["C", 0.1667, 0.1667, 0.1247], ["C", 0.3333, 0.5, 0.1247], ["C", 0.5, 0.8333, 0.1247], ["C", 0.5, 0.3333, 0.1247], ["C", 0.6667, 0.6667, 0.1247], ["C", 0.8333, 0.0, 0.1247], ["C", 0.6667, 0.1667, 0.1247], ["C", 0.8333, 0.5, 0.1247], ["C", 0.0, 0.8333, 0.1247], ["C", 0.0, 0.3333, 0.1247], ["Si", 0.1667, 0.6667, 0.1663], ["Si", 0.3333, 0.0, 0.1663], ["Si", 0.1667, 0.1667, 0.1663], ["Si", 0.3333, 0.5, 0.1663], ["Si", 0.5, 0.8333, 0.1663], ["Si", 0.5, 0.3333, 0.1663], ["Si", 0.6667, 0.6667, 0.1663], ["Si", 0.8333, 0.0, 0.1663], ["Si", 0.6667, 0.1667, 0.1663], ["Si", 0.8333, 0.5, 0.1663], ["Si", 0.0, 0.8333, 0.1663], ["Si", 0.0, 0.3333, 0.1663], ["C", 1.0, 0.5, 0.18], ["C", 0.1667, 0.8333, 0.18], ["C", 0.0, 0.0, 0.18], ["C", 0.1667, 0.3333, 0.18], ["C", 0.3333, 0.6667, 0.18], ["C", 0.3333, 0.1667, 0.18], ["C", 0.5, 0.5, 0.18], ["C", 0.6667, 0.8333, 0.18], ["C", 0.5, 1.0, 0.18], ["C", 0.6667, 0.3333, 0.18], ["C", 0.8333, 0.6667, 0.18], ["C", 0.8333, 0.1667, 0.18], ["Si", 1.0, 0.5, 0.2217], ["Si", 0.1667, 0.8333, 0.2217], ["Si", 0.0, 0.0, 0.2217], ["Si", 0.1667, 0.3333, 0.2217], ["Si", 0.3333, 0.6667, 0.2217], ["Si", 0.3333, 0.1667, 0.2217], ["Si", 0.5, 0.5, 0.2217], ["Si", 0.6667, 0.8333, 0.2217], ["Si", 0.5, 1.0, 0.2217], ["Si", 0.6667, 0.3333, 0.2217], ["Si", 0.8333, 0.6667, 0.2217], ["Si", 0.8333, 0.1667, 0.2217], ["C", 0.1667, 0.6667, 0.2356], ["C", 0.3333, 0.0, 0.2356], ["C", 0.1667, 0.1667, 0.2356], ["C", 0.3333, 0.5, 0.2356], ["C", 0.5, 0.8333, 0.2356], ["C", 0.5, 0.3333, 0.2356], ["C", 0.6667, 0.6667, 0.2356], ["C", 0.8333, 0.0, 0.2356], ["C", 0.6667, 0.1667, 0.2356], ["C", 0.8333, 0.5, 0.2356], ["C", 0.0, 0.8333, 0.2356], ["C", 0.0, 0.3333, 0.2356], ["H", 0.1667, 0.6667, 0.2592], ["H", 0.3333, 0.0, 0.2592], ["H", 0.1667, 0.1667, 0.2592], ["H", 0.3333, 0.5, 0.2592], ["H", 0.5, 0.8333, 0.2592], ["H", 0.5, 0.3333, 0.2592], ["H", 0.6667, 0.6667, 0.2592], ["H", 0.8333, 0.0, 0.2592], ["H", 0.6667, 0.1667, 0.2592], ["H", 0.8333, 0.5, 0.2592], ["H", 0.0, 0.8333, 0.2592], ["H", 0.0, 0.3333, 0.2592], ["Mg", 0.8302, 0.002, 0.9405], ["Mg", 0.2957, 0.6965, 0.7943], ["N", 0.6532, 0.29, 0.8987], ["O", 0.9651, 0.0501, 0.7345], ["O", 0.6081, 0.555, 0.9056], ["O", 0.5058, 0.0036, 0.6386], ["Al", 0.8349, 0.3004, 0.7013], ["O", 0.3728, 0.5739, 0.716], ["N", 0.9108, 0.2668, 0.8067], ["O", 0.6777, 0.8301, 0.9628], ["Al", 0.1275, 0.388, 0.8759], ["N", 0.8003, 0.9828, 0.8458], ["N", 0.1732, 0.6492, 0.6867], ["O", 0.8295, 0.6528, 0.6413], ["O", 0.3023, 0.7938, 0.9074], ["O", 0.9883, 0.4919, 0.9651], ["O", 0.3234, 0.6865, 0.6394], ["Mg", 0.3442, 0.8532, 0.9473], ["Mg", 0.6711, 0.179, 0.9366], ["Al", 0.2039, 0.1917, 0.7734], ["N", 0.3297, 0.5289, 0.8779], ["N", 0.8906, 0.5829, 0.9132], ["O", 0.1608, 0.3402, 0.6407], ["Mg", 0.3385, 0.3138, 0.6641], ["Al", 0.4425, 0.4511, 0.8863], ["O", 0.0163, 0.8515, 0.6847], ["N", 0.9436, 0.7347, 0.7535], ["Al", 0.2345, 0.6181, 0.721], ["O", 0.1, 0.4726, 0.9107], ["Al", 0.1541, 0.9947, 0.9481], ["O", 0.1547, 0.1603, 0.6847], ["Al", 0.328, 0.3268, 0.9472], ["O", 0.7593, 0.8666, 0.7884], ["O", 0.6495, 0.1633, 0.85], ["Al", 0.5659, 0.6603, 0.7142], ["Mg", 0.9518, 0.2126, 0.7674], ["O", 0.4824, 0.2752, 0.6872], ["O", 0.6127, 0.3349, 0.7439], ["O", 0.9151, 0.8009, 0.8241], ["Mg", 0.6577, 0.4713, 0.6665], ["Al", 0.9915, 0.1611, 0.6612], ["Mg", 0.3773, 0.4877, 0.7589], ["Mg", 0.0018, 0.3255, 0.9415], ["O", 0.8521, 0.1648, 0.6378], ["Mg", 0.8187, 0.8151, 0.666], ["O", 0.4394, 0.682, 0.7749], ["Al", 0.536, 0.1947, 0.7171], ["O", 0.0519, 0.1105, 0.797], ["Al", 0.529, 0.3019, 0.7794], ["Al", 0.7505, 0.8121, 0.8265], ["Al", 0.3955, 0.6268, 0.8417], ["N", 0.5765, 0.6436, 0.8336], ["O", 0.6747, 0.8424, 0.6397], ["Al", 0.0196, 0.5606, 0.8907], ["O", 0.3115, 0.1577, 0.9633], ["O", 0.2356, 0.8426, 0.7872], ["Mg", 0.2195, 0.1418, 0.8792], ["N", 0.9694, 0.42, 0.8621], ["Al", 0.7179, 0.4825, 0.8932], ["O", 0.5977, 0.5959, 0.7483], ["Al", 0.0272, 0.4456, 0.8222], ["Al", 0.6177, 0.7565, 0.7662], ["Al", 0.2833, 0.8057, 0.6618], ["Al", 0.2416, 0.8864, 0.8858], ["Mg", 0.3004, 0.6124, 0.918], ["O", 0.6826, 0.6402, 0.6915], ["O", 0.2009, 0.0425, 0.7569], ["Al", 0.6181, 0.4979, 0.8333], ["O", 0.1562, 0.6067, 0.755], ["Mg", 0.9474, 0.7897, 0.9002], ["O", 0.6621, 0.4133, 0.8054], ["Al", 0.9462, 0.6673, 0.8373], ["Al", 0.063, 0.69, 0.7719], ["Mg", 0.0475, 0.9076, 0.7262], ["Mg", 0.6054, 0.9612, 0.8465], ["Al", 0.162, 0.9899, 0.6633], ["O", 0.4154, 0.8088, 0.8344], ["N", 0.0169, 0.3158, 0.6895], ["O", 0.8177, 0.1853, 0.7333], ["O", 0.8319, 0.1656, 0.9647], ["Mg", 0.9563, 0.8921, 0.7832], ["O", 0.3385, 0.6784, 0.9617], ["O", 0.6345, 0.305, 0.6391], ["O", 0.5108, 0.0212, 0.963], ["N", 0.3386, 0.0453, 0.8637], ["Mg", 0.9753, 0.6439, 0.6732], ["O", 0.2215, 0.5265, 0.8216], ["Al", 0.9617, 0.1438, 0.8275], ["O", 0.0743, 0.7354, 0.8693], ["O", 0.7803, 0.5557, 0.8565], ["Mg", 0.7013, 0.2383, 0.8086], ["O", 0.8655, 0.9093, 0.9061], ["O", 0.8273, 0.4649, 0.697], ["O", 0.1742, 0.855, 0.9649], ["O", 0.4909, 0.4739, 0.641], ["O", 0.3249, 0.9815, 0.6765], ["O", 0.696, 0.3502, 0.9636], ["O", 0.3335, 0.2983, 0.9096], ["O", 0.0033, 0.9947, 0.964], ["Mg", 0.6545, 0.6548, 0.9434], ["Mg", 0.3567, 0.967, 0.8233], ["Al", 0.794, 0.0144, 0.7209], ["O", 0.819, 0.6526, 0.9657], ["Al", 0.3476, 0.0067, 0.7654], ["N", 0.173, 0.3308, 0.9611], ["O", 0.6476, 0.1612, 0.6883], ["O", 0.833, 0.0114, 0.6833], ["O", 0.321, 0.1486, 0.6387], ["O", 0.1564, 0.8303, 0.6381], ["Al", 0.5183, 0.2029, 0.8686], ["Al", 0.491, 0.1464, 0.6608], ["Al", 0.0867, 0.2206, 0.7148], ["O", 0.0039, 0.5003, 0.6394], ["Mg", 0.7597, 0.555, 0.7335], ["O", 0.4879, 0.4822, 0.9634], ["O", 0.1669, 0.3064, 0.7487], ["O", 0.6457, 0.8437, 0.7294], ["N", 0.8256, 0.1517, 0.9068], ["N", 0.0694, 0.197, 0.8649], ["Al", 0.1198, 0.4779, 0.6641], ["O", 0.013, 0.0139, 0.6395], ["O", 0.1501, 0.9558, 0.9107], ["Mg", 0.6787, 0.0148, 0.6592], ["O", 0.4947, 0.3597, 0.8591], ["Al", 0.8505, 0.5178, 0.9503], ["N", 0.4815, 0.1206, 0.7934], ["Al", 0.792, 0.2591, 0.8789], ["Al", 0.8877, 0.0518, 0.8822], ["O", 0.0085, 0.5974, 0.8088], ["O", 0.379, 0.3299, 0.7813], ["O", 0.4301, 0.0256, 0.7323]]}, "definitions": "The barrier for holes is the channel's valence edge less the insulator's, and that for electrons is the insulator's conduction edge less the channel's. By our own rule, the glass's valence edge passes over one filled level for every 20 anions, which in oxides usually puts it 0.2 to 0.7 eV under the highest, and with nitrogen can put it further. Its conduction edge passes over up to as many empty levels that are spread over fewer than ten atoms.", "run_times": ["r²SCAN and HSE06 on the channel's crystal (8 atoms): 8 s on 16 vCPUs (Intel Xeon).", "melt, quench and vibrations of the glass with PET-MAD, 6 runs (131 atoms): 2,327 to 3,266 s each on 4 vCPUs (AMD EPYC).", "r²SCAN relaxation of the glass in the DFT code, 6 runs (131 atoms): 96 to 586 s each on 16 vCPUs (AMD EPYC, Intel Xeon).", "levels of the glass in the DFT code, once with HSE06 and twice with dielectric-dependent PBE0, 6 runs (131 atoms): 287 to 531 s each on 16 vCPUs (AMD EPYC, Intel Xeon).", "melt and quench of the insulator on the channel with PET-MAD, 10 runs (299 atoms): 925 to 2,479 s each on 16 vCPUs (AMD EPYC, Intel Xeon).", "r²SCAN relaxation of the stack in the DFT code, 10 runs (395 atoms): 155 to 489 s each on 16 vCPUs (AMD EPYC, Intel Xeon)."]}